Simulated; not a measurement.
{"formula": "CaYMgGa", "space_group": "F-43m", "property": "orbital make-up of the electronic states", "method": {"name": "r²SCAN, with Löwdin's projections of the states", "program": "our DFT code", "known_error": "In our tests on 61 crystals, our DFT code and VASP agreed within 0.05 eV on a centre and 1 point on a share nine times in ten, but another choice of orbitals often changes a share by 10 to 60% of itself, and typically moves a centre by 0.1 eV, or by 0.3 for an early metal's d and 0.7 for a metal's p."}, "notes": ["Our DFT code projects the states on free atoms' orbitals, made orthogonal by Löwdin's method, and our own script averages over energy, so counts and shares are approximate.", "A shell's centre is the mean energy of the middle 80% of its filled states, over all its element's atoms, and its marks are the means around their 10% and 90% points. Its count includes its share of the bonds, so a formally empty shell has one too.", "Energies are from the Fermi level, and states are counted down to −17 eV. A shell may have gaps between its marks, so its centre is a mean and needn't be a level. Weight in a distant band can pull a mark far out, and the centre too.", "Densities of states are of both spins, and are converged to about 5%, except beside narrow peaks and in dips. Those at the Fermi level are averaged over about 0.1 eV, so beside a steep edge they take in its tail.", "The rest of the states lies in shells that aren't named, such as most elements' outer s, or in no orbital, as between the atoms. Most metals' empty p shells aren't projected on, so their neighbours' counts and shares take in part of that weight.", "The empty d shell of Ca is projected on for the shares, and not for the counts.", "The d shells of Ca and Y are wide enough to take in part of the neighbours' states, so their weight in the filled states and at the Fermi level can be too high."], "values": {"filled_shells": {"Y 4d": {"electrons_per_atom": 2.4, "centre_eV": -1.67, "lower_mark_eV": -4.4, "upper_mark_eV": -0.4}, "Ga 4s": {"electrons_per_atom": 1.4, "centre_eV": -6.19, "lower_mark_eV": -6.9, "upper_mark_eV": -4.0}, "Ga 4p": {"electrons_per_atom": 3.1, "centre_eV": -1.78, "lower_mark_eV": -3.7, "upper_mark_eV": -0.7}}, "states_at_the_fermi_level_per_eV_per_atom": 0.4, "mean_states_per_eV_per_atom_in_ranges_from_the_fermi_level": {"−1.5 to 0 eV": 0.58, "−0.3 to 0 eV": 0.27, "0 to 0.3 eV": 0.66, "0 to 1.5 eV": 0.79}, "shares_at_the_fermi_level_percent": {"Y 4d": 47, "Ca 3d": 28, "Ga 4p": 6, "Ga 4s": 2, "the rest": 17}, "states_at_the_fermi_level_per_eV_per_atom_of_its_element": {"Ca 3d": 0.45, "Y 4d": 0.75, "Ga 4s": 0.036, "Ga 4p": 0.092}}, "structure": {"cell": {"a": 7.41}, "sites": [["Ca", "4a", 0, 0, 0], ["Y", "4b", 0.5, 0.5, 0.5], ["Mg", "4c", 0.25, 0.25, 0.25], ["Ga", "4d", 0.75, 0.75, 0.75]], "relaxed_in": "r²SCAN", "starting_structure": "a calculated one from the Alexandria database"}, "ground_state": {"method": "r²SCAN", "program": "our DFT code", "energy_above_hull_meV_per_atom": 114, "magnetic_order": "none"}, "notes_on_the_results": {"notes": ["Within 1.5 eV of the Fermi level the density of states, per eV and atom and averaged over about 0.1 eV, is highest (1.48) at +1.40 eV. Within 1.5 eV of the Fermi level it is lowest (0.24) at −0.20 eV."]}, "run_times": {"this_property": ["Our DFT code, r²SCAN single point with density of states, 2 runs (4 atoms, 8×8×8 k-mesh, 15×15×15 k-mesh for the density of states): 15 to 19 s each on 4 vCPUs (AMD EPYC).", "Of these, the runs added for the analysis of the shells (methods run: r²SCAN) used 60 vCPU-seconds.", "Of these, the runs added for the analysis of the Fermi level (methods run: r²SCAN) used 76 vCPU-seconds.", "A calculation may also rest on runs that weren't added for it."]}}